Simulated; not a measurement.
{"formula": "AgNiSbS3", "space_group": "P2_12_12_1", "property": "point defect", "of": {"defect": "interstitial H"}, "method": {"name": "HSE06 supercell at one k-point, with the atoms held where r²SCAN left them after a search in PBEsol, and corrected for its size", "program": "VASP 6.6.1, with our DFT code for the band gap and the permittivities, and pydefect 0.10.1 for the correction", "known_error": "Hydrogen's levels were 0.09 eV from measured ones on average in eight semiconductors."}, "notes": ["Charges from +1 to −1 were calculated, in a supercell of 96 atoms whose images lie 12.8 Å apart. There, at one mean-value k-point, away from Γ, VASP relaxed 13 defect structures with PBEsol, and then, with r²SCAN, the best at each charge that the defect held. A relaxation stops, often at its first step in the second functional, once it is predicted to gain under 4 meV more in the first or 8 meV in the second, and that gain is counted. One that runs out of steps may have up to 50 meV left. The size correction (after Kumagai and Oba) uses a static permittivity of 15 to 21 by axis.", "Only its likeliest places were calculated, so a lower one may have been missed. Only the nearest neighbours are listed, so longer bonds may be left out.", "The remaining notes are on the crystal's structure and ground state.", "r²SCAN puts Cu's and Ag's filled d levels too high, so such a compound's gap is typically 0.6 to 1.1 eV too narrow, and can close."], "caution": "Some of these results are doubtful; see the notes after them.", "structure": {"cell": {"a": 5.075, "b": 7.727, "c": 13.024}, "sites": [["Ag", "4a", 0.0277, 0.1283, 0.4399], ["Ni", "4a", 0.018, 0.6125, 0.7445], ["Sb", "4a", -0.0054, 0.1524, 0.1333], ["S", "4a", 0.1638, 0.1246, 0.911], ["S", "4a", 0.1952, 0.3563, 0.7097], ["S", "4a", 0.2126, 0.6047, 0.8942]], "relaxed_in": "r²SCAN", "starting_structure": "a calculated one from the Open Quantum Materials Database"}, "values": {"host_band_gap_eV": 1.72, "stable_charges": [1, -1], "transition_levels": [{"charges": "+1/-1", "above_valence_band_eV": 1.25, "below_conduction_band_eV": 0.47}]}, "ground_state": {"method": "r²SCAN", "program": "our DFT code", "energy_above_hull_meV_per_atom": 33, "magnetic_order": "none"}, "notes_on_the_results": {"notes": ["VASP then ran HSE06 on three of the defect's structures and on the perfect cell, with the atoms held. Those are the states that were stable in r²SCAN or might become so, and the hybrid hasn't tested any other charge. The valence-band top is the perfect cell's highest level, moved by r²SCAN's step from its k-point to the true top, and the gap of 1.7 eV is HSE06's by our DFT code. These values leave out spin–orbit coupling, which narrows the ground state's gap by 0.02 eV.", "As the Fermi level rises through the gap, the defect's charge goes from +1 to −1. (+1/−1) lies 1.25 eV above the valence-band top and 0.47 eV below the conduction-band bottom. It takes more than one electron at once (negative U), and there the charge 0 lies 0.22 eV higher.", "Counting from the valence-band top, the study from r²SCAN's energies, in the same gap, has (+1/−1) at 1.13 eV.", "At a charge of +1, it has 1 S at 1.38 Å, and one Ag atom has moved 0.8 Å away from it. At a charge of −1, it has 1 Ni at 1.71 Å and 1 Sb at 1.88 Å.", "At a charge of −1, HSE06 leaves a force of 0.8 eV/Å, net of any in the perfect cell, on an atom, so that state might gain up to some tenths of an eV by relaxing."]}, "run_times": {"this_property": ["Our DFT code, r²SCAN single point (24 atoms, 24 k-points): 36 s on 4 vCPUs (Intel Xeon).", "Our DFT code, HSE06 single point with band energies (24 atoms, 30 k-points, bands at 7 k-points): 3.8 min on 32 vCPUs (AMD EPYC).", "Our DFT code, r²SCAN single point with band energies (24 atoms, 48 k-points, bands at 4 k-points): 69 s on 4 vCPUs (Intel Xeon).", "Our DFT code, r²SCAN DFPT Γ-point phonons, permittivity and Born charges with their ground state (24 atoms, 80 k-points, further k-points of its own for the field's response): 9.6 min on 16 vCPUs (Intel Xeon).", "pydefect, finite-size charge corrections, 15 runs: 2 to 3 s each on 4 vCPUs, summing to 31 s.", "Its runs, timed or not, include those on the perfect crystal, and the semilocal search for the defect's structures."]}}